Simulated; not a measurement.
{"formula": "C13H11CdNO7", "space_group": "P-1", "property": "band gap", "method": {"name": "HSE06, without phonons or spin–orbit coupling, but for the values that name the coupling", "program": "dft", "known_error": "In our tests on 150 semiconductors to which it gave 1 to 4 eV, HSE06 missed the measured gap by 0.3 eV on average, and was up to about 1 eV too narrow in ionic ones."}, "notes": ["Coordinates of k are in the reciprocal axes of the conventional cell."], "values": {"band_gap_eV": 3.92, "gap_type": "direct", "valence_top_at": "zone-boundary point k = (0.5, 0.5, 0.5)", "conduction_bottom_at": "zone-boundary point k = (0.5, 0.5, 0.5)", "least_direct_gap_eV": 3.92, "band_gap_with_spin_orbit_eV": 3.92}, "structure": {"cell": {"a": 7.786, "b": 9.019, "c": 10.158, "alpha": 70.72, "beta": 75.32, "gamma": 66.82}, "sites": [["N", "2i", 0.2232, 0.0467, 0.0218], ["H", "2i", -0.0094, 0.5706, 0.3425], ["H", "2i", 0.0659, 0.6758, 0.0737], ["H", "2i", 0.1123, 0.6711, 0.3453], ["H", "2i", 0.2452, 0.0493, 0.2773], ["H", "2i", 0.2269, 0.2179, 0.8253], ["H", "2i", 0.2303, 0.858, 0.2078], ["H", "2i", 0.2892, 0.4869, 0.9348], ["H", "2i", 0.2997, 0.8215, 0.4814], ["H", "2i", 0.3244, 0.9658, 0.5196], ["H", "2i", 0.4238, 1.0084, 0.6968], ["H", "2i", 0.4227, 0.6307, 0.0943], ["Cd", "2i", 0.3659, 0.356, 0.3932], ["C", "2i", -0.0034, 0.2549, 0.311], ["C", "2i", 0.021, 0.2149, 0.4618], ["C", "2i", 0.0458, 0.6961, 0.9665], ["C", "2i", 0.1012, 0.1702, 0.0948], ["C", "2i", 0.1266, 0.1493, 0.2312], ["C", "2i", 0.158, 0.6145, 0.7468], ["C", "2i", 0.174, 0.5895, 0.8866], ["C", "2i", 0.2751, 0.0867, 0.8793], ["C", "2i", 0.281, 0.8827, 0.0961], ["C", "2i", 0.2993, 0.4969, 0.6629], ["C", "2i", 0.3841, 0.9679, 0.8094], ["C", "2i", 0.3887, 0.7591, 0.0318], ["C", "2i", 0.4484, 0.7948, 0.883], ["O", "2i", 0.1192, 0.7931, 0.4454], ["O", "2i", 0.1156, 0.584, 0.3059], ["O", "2i", 0.1825, 0.1865, 0.4898], ["O", "2i", 0.2313, 0.4342, 0.602], ["O", "2i", 0.3949, 0.8572, 0.4998], ["O", "2i", 0.4494, 0.3223, 0.1749], ["O", "2i", 0.4719, 0.4621, 0.6608]], "relaxed_in": "r²SCAN+rVV10", "starting_structure": "a measured one from the Crystallography Open Database"}, "ground_state": {"method": "r²SCAN+rVV10", "program": "dft", "energy_above_hull_meV_per_atom": 170, "band_gap_eV": 3.18, "magnetic_order": "none"}, "notes_on_the_results": {"notes": ["The valence bands are as high at the zone-boundary point k = (0.5, 0.5, 0), to within 0.01 eV.", "Spin–orbit coupling doesn't change the gap in r²SCAN on this structure, and so is taken not to change HSE06's.", "The remaining notes are on the crystal's structure and ground state.", "Its volume ends 5% smaller than in the measured structure from which it began. The calculation leaves out thermal and zero-point expansion."]}, "run_times": {"this_property": ["HSE06 single point with band energies (66 atoms, 12 k-points, bands at 6 k-points): 33 s on 32 vCPUs (AMD EPYC).", "r²SCAN single point, 2 runs (66 atoms): 11 s (18 k-points) and 26 s (72 k-points) on 16 vCPUs (AMD EPYC).", "r²SCAN single point with band energies, 3 runs (66 atoms, 18 k-points): from 13 s (bands at 15 k-points) to 30 s (bands at 94 k-points) on 16 vCPUs (AMD EPYC), summing to 65 s.", "r²SCAN+SOC single point with band energies (66 atoms, 18 k-points, with a search for the band edges over many further k-points): 51 s on 16 vCPUs (AMD EPYC).", "Together these used 58 vCPU-minutes.", "Of these, the runs added for a study of the band edges with spin–orbit coupling (methods run: r²SCAN, r²SCAN+SOC) used 41 vCPU-minutes.", "A calculation may also rest on runs that weren't added for it."]}}